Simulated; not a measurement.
{"formula": "Rb2TlVCl6", "space_group": "P2_1/m", "property": "magnetic ground state among collinear orders", "method": {"name": "r²SCAN+U+rVV10 (U = 1 eV on V)", "program": "dft", "known_error": "On oxides and halides with a U in our tests, it told rightly whether a magnet has a net moment or is an antiferromagnet in 158 of 184, missed measured ordered moments by 0.3 μB on average, and gave an order to 10 of 11 that really have none. Its competing phases and elements may have used any of our builds. Put on one zero, their energies agreed within 0.13 meV per atom in nine of ten, but about one magnetic run in fifty ended in another state."}, "notes": ["The moments are spins alone, and a site's is that within a sphere whose radius is about 0.4 of its atom's shortest bond.", "The values with spin–orbit coupling rest on a further run, with no atom moved and the spins started along c. All the others leave it out.", "In our tests on five chlorides and bromides, the gap in r²SCAN with a U was up to 1.5 eV too narrow.", "With a U, an order of the d orbitals can distort a crystal far more than it really does."], "caution": "Some of these results are doubtful; see the notes after them.", "values": {"magnetic_order": "antiferromagnetic", "kind_of_order_is_decided_in_this_method": false, "net_moment_μB_per_formula_unit": 0.0, "site_moments_μB": {"V": [1.75, -1.75]}, "with_spin_orbit": {"sizes_of_spin_moments_μB": {"V": 1.75}}, "without_it_on_the_same_k_points": {"sizes_of_spin_moments_μB": {"V": 1.75}}, "list_of_orders": [{"order": "spins opposed in none of the V–V pairs at 6.95 Å, none at 7.13 Å, all at 7.17 Å and none at 7.19 Å", "energy_meV_per_magnetic_atom": -0.3}, {"order": "spins opposed in all of the V–V pairs at 6.95 Å, none at 7.13 Å, all at 7.17 Å and none at 7.19 Å", "energy_meV_per_magnetic_atom": -0.2}, {"order": "spins opposed in half of the V–V pairs at 6.95 Å, all at 7.13 Å, half at 7.17 Å and half at 7.19 Å", "energy_meV_per_magnetic_atom": -0.2}, {"order": "spins opposed in all of the V–V pairs at 6.95 Å, none at 7.13 Å, none at 7.17 Å and none at 7.19 Å", "energy_meV_per_magnetic_atom": -0.2}, {"order": "the ground state's order (spins opposed in all of the V–V pairs at 6.95 Å, none at 7.13 Å, all at 7.17 Å and all at 7.19 Å)", "energy_meV_per_magnetic_atom": -0.2}, {"order": "parallel spins", "energy_meV_per_magnetic_atom": 0}]}, "structure": {"cell": {"a": 7.9, "b": 7.128, "c": 10.653, "beta": 100.58}, "sites": [["Rb", "2e", 0.1841, 0.25, 0.053], ["Rb", "2e", 0.2333, 0.25, 0.5138], ["Tl", "2e", 0.6801, 0.25, 0.2208], ["V", "2e", 0.7913, 0.25, 0.7223], ["Cl", "2e", 0.7678, 0.25, 0.943], ["Cl", "2e", 0.8161, 0.25, 0.5012], ["Cl", "4f", 0.0155, 0.0164, 0.7641], ["Cl", "4f", 0.4207, 0.5104, 0.3177]], "relaxed_in": "r²SCAN+U+rVV10 (U = 1 eV on V)", "starting_structure": "a calculated one from the Alexandria database"}, "ground_state": {"method": "r²SCAN+U+rVV10", "program": "dft", "energy_above_hull_meV_per_atom": 32}, "notes_on_the_results": {"notes": ["By their coarse meshes of k-points, the list's energies can be several meV off.", "The lowest orders that were compared lie within 1 meV per magnetic atom of each other, so in this method the crystal would order only below about 10 K, if at all, unless other pairs of spins couple more strongly.", "The crystal's relaxation moved far from the starting structure.", "The crystal's relaxation began in space group Pmmn with 20 atoms in the primitive cell, and didn't keep that symmetry.", "The magnetic order is undecided, since the lowest states are too close to rank with confidence. One of them has a net moment of 2.0 μB per formula unit, and the values are for another. Spins are opposed in all of the V–V pairs at 6.95 Å and in none at 7.13 Å. The spins form alternating (001) layers, 4.7 to 5.8 Å apart. With its spins parallel, the net moment is 2.00 μB per formula unit, which counts the spin outside the spheres too.", "This is the lowest state found from 15 collinear starts. The list's distances and energies, per V, are from rougher runs with fewer k-points, on the structure relaxed from parallel spins. With the full k-points, and relaxed only where that promised a gain, this state lies 0.2 meV per V below parallel spins. Relaxing this order promised next to no gain, so its structure is the one to which the parallel start relaxed. The order that is lowest in the list has no final run to set against this one, so the pattern of the opposed spins is in doubt. The gap depends on the order: in r²SCAN+U+rVV10 and on the same k-points, another state, with a net moment of 2.0 μB per formula unit, has a gap that is 0.07 eV narrower. The list leaves out further states, from 0.0 up.", "The electrons with a U may settle in several states, and this is the lowest that a search found in this cell. The orbitals with a U have less symmetry than the starting structure, and the atoms were free to follow."]}}